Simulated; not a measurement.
{"material": "amorphous SiO₂/largely crystalline HfO₂ with an oxide layer of Pr", "family": "dipole layers between amorphous silica and largely crystalline hafnia", "design": {"dopant": "Pr", "codopant": null, "share": 50}, "added_cations_1e14_per_cm2": {"Pr": 7.26}, "method": "Learned potentials made this structure. NEP89 quenched the two films, and PET-MAD relaxed them, and then, with every mass set to 25 u, melted the middle of the stack at 5000 K, held it at 3200 K for 4.5 ps, cooled it to 1400 K in 9 ps and then to 100 K, and relaxed it. r²SCAN in our DFT code at 500 eV (PAW, Γ point, dipole correction) then relaxed it for up to 12 steps, towards 0.12 eV/Å. Atoms tagged 0 stayed where the potentials put them, and those tagged 2 moved as one body. The undoped stacks' and crystalline oxides' values were calculated beforehand in our DFT code, with the same PAW files. A threshold shift is the vacuum step of a blank, which is the same stack with a layer of HfO₂, less this stack's. The learned potential is poor for open 4f shells, so it melted La in place of Pr, and only the DFT relaxation tells the two apart. There Pr is trivalent, with its 4f electrons held in the core, so their levels are left out of the gap.", "check_against_measurements": "This method missed its check: for six elements, differences between mean shifts were 0.32 V off, where 0.25 was allowed and predicting no change gives 0.44. That supports a large change's direction, and not its size. The other quantities are unchecked. No measured shift was compared for Pr.", "limits": "There is no silicon channel, gate metal or fixed charge, and the layer was put at the interface by hand. The potentials have no explicit long-range electrostatics. PET-MAD's energies favour large dipoles more than r²SCAN's do, so it probably exaggerates differences between layers. The slab's free faces can set its gap. The melt's height is fixed by an assumed volume for each oxide, which the added thickness mostly repeats.", "note": "This is one small glass. Its step scatters from glass to glass by 0.6 to 1.2 V, depending on the layer, so only the mean of many is a prediction. A state's shares are as our DFT code divides it among the atoms, and another division would give other shares.", "caution": "Some of these results are doubtful; see the notes after them.", "zero_of_the_shifts": "The blank only adds HfO₂ to HfO₂, which should shift nothing, yet its vacuum step lies 0.26 ± 0.05 V from that of the stack with no layer, for an unknown cause. So the zero of these shifts is unsure by about that much, and those from the blank were mostly more negative than the measured ones.", "threshold_shift_of_all_cells_V": {"mean": -0.682, "standard_error": 0.071, "cells": 128, "mean_from_the_stack_with_no_layer": -0.417}, "r2SCAN": {"vacuum_step_hafnia_less_silica_eV": -1.494, "slab_gap_eV": 4.186, "highest_filled_state_shares": {"O": 0.95, "Si": 0.02, "Hf": 0.01, "Pr": 0.03}, "lowest_empty_state_shares": {"O": 0.4, "Si": 0.0, "Hf": 0.58, "Pr": 0.02}, "threshold_shift_V": -0.283, "largest_force_left_eV_per_angstrom": 0.103, "dopants": {"Pr": {"effective_coordination_number": 5.77, "oxygen_bond_angstrom": 2.415, "share_of_its_oxygens_on_Si": 0.31, "share_of_its_oxygens_on_Hf": 0.85}}, "Si_O_Si_bridges": 40, "oxygens_on_one_Si": 16, "O_O_bonds": 0}, "structure_from_the_learned_potentials": {"cell_angstrom": [10.5, 10.5, 30.0], "elements": "O O Si O Si Si Si O O O O Si O O O O O O O Si O Si O Si O Si Si O O Si O Si O O O O O Si O O Si O Si Si O O Si O O O O Si Si O O O Si O Si O O O O O O O O Si O Si Si O O O O O Hf O O Hf Hf Hf O O Hf O O O O O Hf O O Hf Hf Hf Hf O O O O O Hf O Hf O O O Hf O O O O O O O Hf Hf Hf Hf Hf O Hf Hf O O O O O O Hf O O Hf O O O Hf O O Hf O O O O Pr O Pr O O O O O Pr O O Pr Pr Pr O O Pr O Pr", "tags": "10101110010010010110101010010010010000111011101000000100111001110110001011212111111121122221121212111121122121122222111111212111111121111221111111111111111111111111", "positions_angstrom": [[3.419, 1.197, 10.007], [4.858, 1.587, 7.693], [5.118, 7.022, 9.495], [4.294, 5.002, 6.771], [0.913, 4.005, 11.41], [5.437, 3.258, 13.261], [2.297, 6.461, 17.066], [9.667, 4.363, 6.176], [8.791, 8.791, 8.319], [0.952, 2.671, 12.256], [9.619, 6.216, 7.839], [8.195, 3.984, 6.796], [4.409, 6.251, 10.666], [8.882, 0.385, 5.224], [7.023, 5.058, 6.44], [10.455, 3.718, 10.068], [2.601, 3.229, 5.96], [6.532, 0.258, 10.783], [7.968, 2.682, 10.701], [2.325, 1.642, 6.061], [5.804, 8.209, 18.273], [7.65, 1.052, 6.07], [3.678, 6.407, 13.009], [9.894, 7.629, 8.575], [4.747, 8.85, 12.174], [5.708, 5.776, 7.028], [1.197, 8.036, 6.3], [9.177, 7.251, 12.572], [0.794, 8.129, 7.897], [0.125, 5.529, 6.745], [6.006, 8.273, 10.016], [8.999, 10.402, 8.325], [2.305, 1.253, 7.664], [1.744, 7.892, 16.541], [0.942, 1.291, 5.318], [7.701, 0.554, 7.622], [5.988, 5.991, 8.616], [3.509, 1.893, 8.57], [2.956, 0.739, 13.26], [7.317, 8.901, 12.343], [3.793, 5.294, 11.777], [0.524, 9.231, 5.447], [6.172, 9.243, 11.315], [4.556, 7.738, 13.464], [0.149, 5.309, 12.058], [8.339, 3.732, 8.393], [2.168, 9.445, 16.89], [3.242, 3.494, 8.58], [4.696, 9.592, 7.136], [5.389, 7.23, 6.366], [7.774, 2.646, 6.017], [4.857, 0.524, 6.435], [4.173, 8.086, 7.044], [8.48, 5.311, 10.658], [3.883, 7.493, 8.538], [3.593, 0.827, 5.452], [8.818, 3.86, 9.936], [1.761, 5.128, 16.384], [9.606, 6.326, 11.334], [1.544, 5.079, 7.405], [6.196, 0.616, 5.537], [0.418, 9.883, 12.723], [6.11, 1.787, 13.242], [10.136, 7.332, 10.154], [0.556, 6.672, 5.679], [9.041, 0.413, 9.872], [2.424, 4.632, 11.256], [10.387, 0.167, 5.804], [2.803, 8.039, 6.183], [2.924, 4.26, 7.175], [7.98, 1.068, 10.97], [10.269, 0.291, 7.415], [9.808, 2.764, 19.275], [8.446, 0.844, 21.955], [6.046, 4.462, 22.952], [6.638, 6.398, 16.631], [1.772, 6.209, 23.929], [4.972, 6.222, 21.527], [9.518, 3.133, 14.896], [1.063, 6.308, 20.32], [8.206, 9.782, 16.42], [7.213, 2.366, 18.252], [7.004, 9.718, 20.253], [8.402, 8.008, 21.967], [9.457, 0.96, 23.706], [0.362, 4.479, 20.912], [0.679, 0.619, 20.619], [6.045, 0.962, 22.959], [8.243, 2.71, 24.053], [3.101, 7.96, 23.89], [6.934, 6.214, 22.334], [8.157, 4.246, 18.036], [1.919, 2.78, 18.732], [1.772, 9.706, 23.932], [4.063, 7.98, 22.134], [6.935, 2.711, 22.334], [3.95, 2.54, 18.816], [8.241, 6.204, 24.049], [9.36, 5.891, 16.332], [8.38, 0.697, 17.911], [9.887, 5.962, 19.119], [8.736, 8.453, 17.866], [9.458, 4.46, 23.694], [2.179, 6.34, 18.702], [7.858, 2.148, 14.421], [3.097, 0.958, 23.88], [0.02, 2.702, 22.99], [6.316, 9.728, 15.915], [6.935, 9.712, 22.337], [8.37, 4.5, 22.028], [7.29, 5.957, 20.079], [8.24, 9.706, 24.06], [0.019, 6.208, 22.993], [0.019, 9.706, 23.002], [6.044, 7.962, 22.961], [0.732, 4.455, 24.766], [4.042, 4.399, 22.035], [4.069, 0.984, 22.135], [9.058, 9.345, 13.217], [0.97, 2.585, 20.394], [8.83, 4.386, 20.053], [6.872, 2.259, 16.135], [9.457, 7.96, 23.702], [8.298, 6.493, 17.862], [3.099, 4.462, 23.878], [5.859, 7.166, 14.262], [5.596, 1.14, 18.63], [2.616, 9.693, 22.12], [8.558, 0.878, 12.482], [3.506, 0.725, 20.026], [5.252, 8.03, 16.26], [8.735, 8.394, 14.96], [0.731, 0.96, 24.776], [5.197, 9.768, 19.35], [3.928, 8.617, 14.668], [7.36, 2.86, 20.298], [2.479, 6.285, 21.97], [1.77, 2.707, 23.927], [0.73, 7.954, 24.774], [4.998, 9.745, 21.559], [2.003, 9.682, 20.092], [3.662, 8.337, 20.049], [2.499, 2.668, 22.016], [4.992, 2.667, 21.527], [5.519, 3.794, 18.267], [4.982, 4.312, 16.053], [4.201, 3.146, 14.297], [2.54, 10.271, 11.451], [1.897, 0.055, 15.762], [3.947, 6.465, 16.846], [3.805, 9.485, 17.23], [6.697, 4.078, 14.022], [3.793, 2.412, 16.85], [5.01, 6.055, 19.152], [1.341, 9.82, 18.231], [8.949, 0.41, 14.878], [0.779, 1.316, 14.046], [4.256, 0.75, 15.181], [10.461, 3.886, 17.006], [0.64, 8.233, 20.485], [3.656, 4.319, 20.058], [8.095, 6.14, 14.438], [4.912, 4.135, 12.012], [9.24, 9.885, 19.871]]}, "structure_after_r2SCAN": {"cell_angstrom": [10.5, 10.5, 30.0], "elements": "O O Si O Si Si Si O O O O Si O O O O O O O Si O Si O Si O Si Si O O Si O Si O O O O O Si O O Si O Si Si O O Si O O O O Si Si O O O Si O Si O O O O O O O O Si O Si Si O O O O O Hf O O Hf Hf Hf O O Hf O O O O O Hf O O Hf Hf Hf Hf O O O O O Hf O Hf O O O Hf O O O O O O O Hf Hf Hf Hf Hf O Hf Hf O O O O O O Hf O O Hf O O O Hf O O Hf O O O O Pr O Pr O O O O O Pr O O Pr Pr Pr O O Pr O Pr", "tags": "10101110010010010110101010010010010000111011101000000100111001110110001011212111111121122221121212111121122121122222111111212111111121111221111111111111111111111111", "positions_angstrom": [[3.423, 1.194, 9.999], [4.858, 1.587, 7.693], [5.11, 7.007, 9.493], [4.294, 5.002, 6.771], [0.848, 3.982, 11.377], [5.245, 3.162, 13.243], [1.893, 6.212, 16.746], [9.667, 4.363, 6.176], [8.791, 8.791, 8.319], [0.875, 2.649, 12.223], [9.619, 6.216, 7.839], [8.195, 3.984, 6.796], [4.44, 6.186, 10.647], [8.882, 0.385, 5.224], [7.023, 5.058, 6.44], [10.407, 3.697, 10.035], [2.601, 3.229, 5.96], [6.511, 0.243, 10.733], [7.934, 2.661, 10.699], [2.325, 1.642, 6.061], [5.302, 7.867, 18.184], [7.65, 1.052, 6.07], [3.388, 6.462, 12.838], [9.894, 7.629, 8.575], [4.567, 8.894, 12.064], [5.708, 5.776, 7.028], [1.197, 8.036, 6.3], [9.014, 7.204, 12.528], [0.794, 8.129, 7.897], [0.125, 5.529, 6.745], [5.997, 8.25, 10.029], [8.999, 10.402, 8.325], [2.305, 1.253, 7.664], [1.476, 7.692, 16.21], [0.942, 1.291, 5.318], [7.701, 0.554, 7.622], [5.988, 5.991, 8.616], [3.509, 1.893, 8.57], [2.737, 0.753, 13.288], [7.125, 8.922, 12.414], [3.662, 5.285, 11.703], [0.524, 9.231, 5.447], [6.062, 9.266, 11.297], [4.318, 7.738, 13.313], [0.105, 5.298, 12.037], [8.339, 3.732, 8.393], [1.82, 9.223, 16.698], [3.242, 3.494, 8.58], [4.696, 9.592, 7.136], [5.389, 7.23, 6.366], [7.774, 2.646, 6.017], [4.857, 0.524, 6.435], [4.173, 8.086, 7.044], [8.428, 5.286, 10.649], [3.883, 7.493, 8.538], [3.593, 0.827, 5.452], [8.779, 3.839, 9.935], [1.23, 4.944, 16.074], [9.552, 6.301, 11.318], [1.544, 5.079, 7.405], [6.196, 0.616, 5.537], [0.232, 9.83, 12.71], [5.94, 1.706, 13.121], [10.112, 7.316, 10.156], [0.556, 6.672, 5.679], [9.035, 0.409, 9.878], [2.336, 4.608, 11.114], [10.387, 0.167, 5.804], [2.803, 8.039, 6.183], [2.924, 4.26, 7.175], [7.944, 1.05, 10.96], [10.269, 0.291, 7.415], [9.198, 2.528, 19.097], [7.834, 0.521, 21.813], [5.41, 4.175, 22.805], [6.213, 6.19, 16.413], [1.135, 5.922, 23.782], [4.351, 5.934, 21.392], [9.268, 2.91, 14.864], [0.641, 5.931, 20.056], [7.879, 9.549, 16.414], [6.797, 2.016, 18.239], [6.384, 9.439, 20.133], [7.812, 7.775, 21.793], [8.82, 0.673, 23.559], [-0.2, 4.18, 20.762], [0.063, 0.283, 20.378], [5.408, 0.675, 22.812], [7.606, 2.423, 23.906], [2.465, 7.673, 23.743], [6.298, 5.928, 22.186], [7.547, 4.009, 17.924], [1.341, 2.496, 18.566], [1.135, 9.419, 23.785], [3.433, 7.697, 21.996], [6.298, 2.424, 22.187], [3.416, 2.308, 18.702], [7.604, 5.917, 23.902], [8.855, 5.676, 16.25], [7.929, 0.372, 17.969], [9.396, 5.629, 18.942], [8.251, 8.161, 17.85], [8.822, 4.174, 23.547], [1.694, 6.109, 18.386], [7.607, 1.948, 14.382], [2.461, 0.671, 23.733], [-0.616, 2.415, 22.843], [5.995, 9.493, 15.93], [6.298, 9.425, 22.19], [7.748, 4.239, 21.896], [6.719, 5.716, 19.982], [7.604, 9.419, 23.912], [-0.617, 5.921, 22.846], [-0.618, 9.419, 22.855], [5.408, 7.675, 22.814], [0.095, 4.168, 24.619], [3.392, 4.121, 21.892], [3.43, 0.696, 21.976], [8.902, 9.247, 13.251], [0.365, 2.263, 20.2], [8.272, 4.149, 19.946], [6.516, 2.015, 16.088], [8.82, 7.673, 23.555], [7.755, 6.224, 17.76], [2.463, 4.175, 23.731], [5.598, 7.103, 14.081], [5.087, 0.898, 18.536], [1.98, 9.407, 21.963], [8.462, 0.848, 12.499], [2.919, 0.422, 19.855], [4.871, 7.806, 16.137], [8.498, 8.228, 14.952], [0.095, 0.673, 24.628], [4.629, 9.492, 19.183], [3.674, 8.571, 14.539], [6.83, 2.577, 20.226], [1.87, 6.006, 21.839], [1.134, 2.42, 23.78], [0.094, 7.668, 24.627], [4.364, 9.458, 21.423], [1.426, 9.366, 19.9], [3.091, 8.021, 19.893], [1.859, 2.347, 21.864], [4.352, 2.395, 21.317], [4.966, 3.598, 18.358], [4.924, 4.059, 16.078], [4.042, 3.003, 14.295], [2.364, 10.333, 11.441], [1.616, -0.077, 15.658], [3.561, 6.14, 16.617], [3.437, 9.265, 17.14], [6.512, 3.945, 14.047], [3.393, 2.234, 16.769], [4.367, 5.83, 19.038], [0.905, 9.472, 18.008], [8.675, 0.236, 14.907], [0.524, 1.267, 14.004], [3.991, 0.614, 15.181], [10.003, 3.753, 16.944], [0.129, 7.841, 20.287], [2.851, 4.149, 19.962], [7.771, 6.077, 14.29], [4.745, 4.125, 12.055], [8.666, 9.392, 19.916]]}, "notes_on_the_results": {"known_limit": "Where our DFT code holds a lanthanide's 4f shell in the core, it uses pslibrary's PAW files with an added f projector. That projector was set by agreement with VASP, so a repeat in VASP isn't wholly independent. "}, "run_times": ["melt and quench of 2 cells with the learned potential PET-MAD, 64 runs (164 atoms): 1,977 to 4,476 s each on 4 vCPUs (AMD EPYC, Intel Xeon).", "r²SCAN relaxation in our DFT code, 128 runs (164 atoms): 141 to 1,120 s each on 16 vCPUs (AMD EPYC, Intel Xeon).", "HSE06 single point in our DFT code, 4 runs (164 atoms): 504 to 854 s each on 16 vCPUs (AMD EPYC, Intel Xeon)."]}